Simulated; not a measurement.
{"formula": "BaMnSnS4", "space_group": "Fdd2", "property": "orbital make-up of the electronic states", "method": {"name": "r²SCAN+rVV10, with Löwdin's projections of the states", "program": "our DFT code", "known_error": "In our tests on 61 crystals, our DFT code and VASP agreed within 0.05 eV on a centre and 1 point on a share nine times in ten, but another choice of orbitals often changes a share by 10 to 60% of itself, and typically moves a centre by 0.1 eV, or by 0.3 for an early metal's d and 0.7 for a metal's p."}, "notes": ["Our DFT code projects the states on free atoms' orbitals, made orthogonal by Löwdin's method, and our own script averages over energy, so counts and shares are approximate.", "A shell's centre is the mean energy of the middle 80% of its filled states, over all its element's atoms, and its marks are the means around their 10% and 90% points. Its count includes its share of the bonds, so a formally empty shell has one too.", "Energies are from the valence-band top, and states are counted down to −12 eV, or −17 for Ba 5p, Sn 5s, Sn 5p and S 3p. A shell may have gaps between its marks, so its centre is a mean and needn't be a level. Weight in a distant band can pull a mark far out, and the centre too.", "The shares of the highest filled and the lowest empty state are means over any states that are degenerate with them. Those within 0.3 eV can differ, since a flatter band nearby can outweigh that state.", "The rest of the states lies in shells that aren't named, such as most elements' outer s, or in no orbital, as between the atoms. Most metals' empty p shells aren't projected on, so their neighbours' counts and shares take in part of that weight.", "The empty d shell of Ba is projected on for the shares, and not for the counts.", "The d shell of Ba is wide enough to take in part of the neighbours' states, so its weight in the filled states can be too high.", "These states are calculated without spin–orbit coupling, which would split Ba 5p and Sn 5p.", "The remaining notes are on the crystal's structure and ground state.", "Without a U, the gap in r²SCAN+rVV10 of a compound with moments on an open d shell can be several times too narrow.", "r²SCAN+rVV10 can choose the wrong magnetic order, or give one to a crystal that really has none."], "structure": {"cell": {"a": 21.501, "b": 21.819, "c": 12.91}, "sites": [["Ba", "8a", 0, 0, 0], ["Ba", "8a", 0, 0, 0.4995], ["Ba", "16b", 0.0005, 0.2479, 0.9996], ["Mn", "16b", 0.0735, 0.3745, 0.2865], ["Mn", "16b", 0.1118, 0.376, 0.7525], ["Sn", "16b", 0.0696, 0.1251, 0.2103], ["Sn", "16b", 0.1132, 0.1245, 0.7498], ["S", "16b", 0.0286, 0.1238, 0.8687], ["S", "16b", 0.0312, 0.3757, 0.6272], ["S", "16b", 0.0452, 0.3743, 0.1086], ["S", "16b", 0.0466, 0.1262, 0.3905], ["S", "16b", 0.1237, 0.041, 0.1298], ["S", "16b", 0.1239, 0.042, 0.6268], ["S", "16b", 0.1229, 0.2086, 0.6296], ["S", "16b", 0.1241, 0.2085, 0.1277]], "relaxed_in": "r²SCAN+rVV10", "starting_structure": "a measured one from the Crystallography Open Database"}, "values": {"filled_shells": {"Ba 5p": {"electrons_per_atom": 6.0, "centre_eV": -12.08, "lower_mark_eV": -12.9, "upper_mark_eV": -11.4}, "Mn 3d": {"electrons_per_atom": 5.3, "centre_eV": -2.24, "lower_mark_eV": -3.6, "upper_mark_eV": -0.4}, "Sn 5s": {"electrons_per_atom": 1.2, "centre_eV": -8.44, "lower_mark_eV": -13.5, "upper_mark_eV": -5.8}, "Sn 5p": {"electrons_per_atom": 2.0, "centre_eV": null, "lower_mark_eV": null, "upper_mark_eV": -2.4}, "S 3p": {"electrons_per_atom": 5.0, "centre_eV": -2.24, "lower_mark_eV": -4.5, "upper_mark_eV": -0.8}}, "shares_within_0.3_eV_of_the_valence_band_top_percent": {"S 3p": 63, "Mn 3d": 31, "Ba 5d": 2, "Sn 5p": 1, "the rest": 4}, "shares_within_0.3_eV_of_the_conduction_band_bottom_percent": {"S 3p": 31, "Sn 5s": 25, "Mn 3d": 24, "Ba 5d": 6, "Sn 5p": 2, "the rest": 11}, "shares_of_the_highest_filled_state_percent": {"S 3p": 62, "Mn 3d": 32, "Ba 5d": 2, "the rest": 3}, "shares_of_the_lowest_empty_state_percent": {"Sn 5s": 28, "S 3p": 26, "Mn 3d": 24, "Ba 5d": 11, "Sn 5p": 1, "the rest": 9}}, "ground_state": {"method": "r²SCAN+rVV10", "program": "our DFT code", "energy_above_hull_meV_per_atom": 7, "magnetic_order": "antiferromagnetic"}, "notes_on_the_results": {"notes": ["Part of Sn 5p lies far down, among the s bands, which pull its lower mark down to −12.6 eV, and can pull its centre too, which comes out at −5.93 eV, so neither is given as a value.", "The highest energy at which Ba 5p holds most of the states is −11.27 eV, and the next band begins 4.50 eV above that."]}, "run_times": {"this_property": ["Our DFT code, r²SCAN+rVV10 single point with density of states, 2 runs (56 atoms, 3×3×3 k-mesh, 6×6×6 k-mesh for the density of states, spin-polarised): 35 min each on 16 vCPUs (AMD EPYC).", "Of these, the runs added for the analysis of the shells (methods run: r²SCAN+rVV10) used 9.3 vCPU-hours.", "Of these, the runs added for the analysis of the band edges (methods run: r²SCAN+rVV10) used 9.3 vCPU-hours.", "A calculation may also rest on runs that weren't added for it."]}}